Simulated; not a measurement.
{"formula": "Ti8CO4", "space_group": "P-4m2", "property": "relaxed structure and formation energy", "method": {"name": "r²SCAN", "program": "dft", "known_error": "On compounds other than oxides and halides in our tests, it missed measured formation enthalpies by 0.06 eV per atom and volumes by 1.6% on average. Its competing phases and elements may have used any of our builds. Put on one zero, their energies agreed within 0.13 meV per atom in nine of ten, but about one magnetic run in fifty ended in another state."}, "notes": ["A learned potential took the relaxation's first steps, and DFT finished it. No distortion of lower symmetry was looked for, except any that an order of spins or orbitals brings, so the crystal may be unstable against one.", "The hull is built from a list of measured and predicted phases of these elements, in the same method. Most of those were relaxed by a learned potential and then loosely by DFT, which in a few left the potential's cell as it was.", "In our tests the cohesive energies of 22 transition metals missed by 0.4 eV per atom on average, and a compound carries its elements' errors in proportion.", "The states at the Fermi level are averaged over about 0.1 eV.", "A label such as Ti1 counts that element's sites, in the structure's order.", "The formation energy is relative to ω-Ti (lower in r²SCAN than its usual form), graphite and O₂ molecules.", "Our list of phases has no other structure of this formula, so none was compared."], "structure": {"cell": {"a": 4.23, "c": 8.37}, "sites": [["Ti", "2e", 0, 0, 0.2499], ["Ti", "2f", 0.5, 0.5, 0.2564], ["Ti", "2g", 0, 0.5, 0.0033], ["Ti", "2g", 0, 0.5, 0.5003], ["C", "1a", 0, 0, 0], ["O", "1b", 0.5, 0.5, 0], ["O", "1c", 0.5, 0.5, 0.5], ["O", "2g", 0, 0.5, 0.2509]], "relaxed_in": "r²SCAN", "before_relaxation": {"source": "a calculated one, made by putting other elements into a structure from the Materials Project or the Crystallography Open Database and relaxing it with the learned potential PET-OMat", "space_group": "P-4m2", "cell": {"a": 4.242, "c": 8.467}, "sites": [["Ti", "2e", 0, 0, 0.2494], ["Ti", "2f", 0.5, 0.5, 0.2564], ["Ti", "2g", 0, 0.5, 0.0043], ["Ti", "2g", 0, 0.5, 0.5002], ["C", "1a", 0, 0, 0], ["O", "1b", 0.5, 0.5, 0], ["O", "1c", 0.5, 0.5, 0.5], ["O", "2g", 0, 0.5, 0.2518]]}}, "values": {"formation_energy_eV_per_atom": -1.878, "energy_above_hull_meV_per_atom": 106, "cohesive_energy_eV_per_atom": 6.22, "band_gap_eV": 0.0, "states_at_fermi_level_per_eV_per_atom": 0.71, "unenhanced_sommerfeld_coefficient_mJ_per_K2_per_mol_of_atoms": 1.68, "density_g_per_cm3": 5.09, "volume_Å3_per_atom": 11.52, "magnetic_order": "none", "dimensions_of_bonding": 3, "is_polar": false, "nearest_neighbours_Å": {"Ti–O": 2.04, "Ti–C": 2.09}, "neighbours": {"Ti1": "1 C at 2.09 Å, 2 O at 2.11 Å and 12 Ti at 2.96 to 2.99 Å", "Ti2": "4 O (1 at 2.04, 2 at 2.12 and 1 at 2.15 Å) and 12 Ti (4 at 2.94, 6 at 2.99 and 2 at 3.03 Å)", "Ti3": "3 O (1 at 2.07 and 2 at 2.12 Å), 2 C at 2.12 Å and 12 Ti (2 at 2.96, 8 at 2.99 and 2 at 3.03 Å)", "Ti4": "3 O (1 at 2.09 and 2 at 2.11 Å) and 12 Ti at 2.94 to 2.99 Å", "C": "6 Ti (2 at 2.09 and 4 at 2.12 Å)", "O1 and O3": "6 Ti at 2.07 to 2.15 Å", "O2": "6 Ti (2 at 2.04 and 4 at 2.11 Å)"}, "lowest_mixture_of_other_formulas": [{"formula": "Ti2O", "space_group": "Pnnm", "share_of_atoms": 0.615, "formation_energy_eV_per_atom": -1.986, "structure_is_by_analogy": true}, {"formula": "Ti6C3O2", "space_group": "C2/m", "share_of_atoms": 0.282, "formation_energy_eV_per_atom": -1.682, "structure_is_from": "Alexandria"}, {"formula": "TiO", "space_group": "P-62m", "share_of_atoms": 0.103, "formation_energy_eV_per_atom": -2.804, "structure_is_from": "the Materials Project"}], "energy_above_that_mixture_meV_per_atom": 106}, "notes_on_the_results": {"notes": ["Through its 0 to 2 C and 2 to 4 O, each Ti shares edges with 2 to 8 Ti, and corners with 9 to 12 Ti (Ti–O/C–Ti 90 to 180°).", "No lower state came from starting with parallel or opposed spins."]}, "run_times": {"relaxation_and_ground_state": ["r²SCAN single point, 9 runs (13 atoms): from 13 s (216 k-points, light settings) to 51 s (216 k-points, spin-polarised, light settings) on 4 vCPUs (AMD EPYC), summing to 4.2 min.", "r²SCAN single point, 3 runs (26 atoms, spin-polarised, light settings): from 31 s (108 k-points) to 35 s (147 k-points) on 16 vCPUs (AMD EPYC), summing to 1.7 min.", "r²SCAN relaxation (13 atoms, 294 k-points, 6 steps): 13 s on 16 vCPUs (AMD EPYC).", "r²SCAN single point with band energies (13 atoms, 294 k-points, bands at 158 k-points): 13 s on 16 vCPUs (AMD EPYC).", "Together these used 50 vCPU-minutes."]}}